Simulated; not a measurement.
{"formula": "La5CoSb2", "space_group": "Pbam", "property": "electric field gradients and quadrupole couplings", "method": {"name": "r²SCAN+rVV10", "program": "dft", "known_error": "In our tests on 74 crystals, 83 quadrupole couplings of various elements lay typically 10% from the measured ones, and within 25% four times in five, though small ones can be far off."}, "notes": ["The gradients are for atoms at rest. Vzz is the tensor's principal value of largest size. A coupling is the size of eQVzz/h, for the isotope's tabulated quadrupole moment Q (Stone, IAEA, INDC(NDS)-0833, 2021). A site's number counts its element's sites in the structure's order.", "Spin–orbit coupling is left out, which can move the gradients at and beside Sb. In our tests it moved some heavy elements' by next to nothing, and Bi's in Bi₂Se₃ by over half.", "At La1, La2, La3 and Co, a coarser mesh of k-points may change the gradient by up to a quarter, or by 0.04 × 10²¹ V/m² where it is small."], "values": {"sites": {"La1": {"Vzz_1e21_V_per_m2": 18.4, "asymmetry": 0.6, "isotope": "139La", "quadrupole_coupling_size_MHz": 91.9, "highest_NQR_line_MHz": 18.9}, "La2": {"Vzz_1e21_V_per_m2": 13.9, "asymmetry": 0.01, "isotope": "139La", "quadrupole_coupling_size_MHz": 69.4, "highest_NQR_line_MHz": 14.9}, "La3": {"Vzz_1e21_V_per_m2": -5.83, "asymmetry": 0.33, "isotope": "139La", "quadrupole_coupling_size_MHz": 29.0, "highest_NQR_line_MHz": 6.15}, "Co": {"Vzz_1e21_V_per_m2": 14.7, "asymmetry": 0.23, "isotope": "59Co", "quadrupole_coupling_size_MHz": 150, "highest_NQR_line_MHz": 31.9}, "Sb": {"Vzz_1e21_V_per_m2": 3.48, "asymmetry": 0.73, "Vzz_axis": "towards a neighbouring La", "isotope": "121Sb", "quadrupole_coupling_size_MHz": 45.7, "highest_NQR_line_MHz": 12.6}}}, "structure": {"cell": {"a": 8.259, "b": 12.498, "c": 4.728}, "sites": [["La", "2a", 0, 0, 0], ["La", "4g", 0.1096, 0.3143, 0], ["La", "4h", 0.2046, 0.5586, 0.5], ["Co", "2c", 0, 0.5, 0], ["Sb", "4h", 0.0939, 0.8235, 0.5]], "relaxed_in": "r²SCAN+rVV10", "starting_structure": "a calculated one from the Alexandria database"}, "ground_state": {"method": "r²SCAN+rVV10", "program": "dft", "energy_above_hull_meV_per_atom": 0, "magnetic_order": "none"}, "notes_on_the_results": {"notes": ["By Löwdin's projections, Sb's p orbital along the axis of Vzz holds 1.27 electrons, and the two across it 1.28 each on average. These counts move charge from anions to cations, so they compare only between sites with like neighbours, and to about 0.03 electron. In our tests an imbalance of under 0.2 electron followed the gradient poorly."]}, "run_times": {"this_property": ["r²SCAN+rVV10 single point with electric field gradients, 2 runs (16 atoms): 22 s (180 k-points) and 38 s (384 k-points) on 16 vCPUs (AMD EPYC).", "r²SCAN+rVV10 single point (16 atoms, 180 k-points): 39 s on 16 vCPUs (AMD EPYC).", "Together these used 26 vCPU-minutes."]}}